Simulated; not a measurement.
{"formula": "SrFe3O(PO4)3", "space_group": "P2_1/m", "property": "magnetic ground state among collinear orders", "method": {"name": "r²SCAN+U (U = 2.5 eV on Fe)", "program": "dft", "known_error": "On oxides and halides with a U in our tests, it told rightly whether a magnet has a net moment or is an antiferromagnet in 158 of 184, missed measured ordered moments by 0.3 μB on average, and gave an order to 10 of 11 that really have none. Its competing phases and elements may have used one too. Put on one zero, their energies agreed within 0.13 meV per atom in nine of ten, but about one magnetic run in fifty ended in another state."}, "notes": ["The moments are spins alone, and a site's is that within a sphere whose radius is about 0.4 of its atom's shortest bond.", "A label such as Fe1 counts that element's sites, in the structure's order.", "In our tests on oxides, the gap in r²SCAN with a U missed measured ones by 0.5 eV on average, and was about as often too wide as too narrow."], "caution": "Some of these results are doubtful; see the notes after them.", "structure": {"cell": {"a": 7.594, "b": 6.377, "c": 10.347, "beta": 99.67}, "sites": [["Sr", "2e", 0.3326, 0.25, 0.7983], ["Fe", "2a", 0, 0, 0], ["Fe", "2e", 0.3474, 0.25, 0.1974], ["Fe", "2e", 0.7883, 0.25, 0.44], ["P", "2e", 0.2156, 0.25, 0.4807], ["P", "2e", 0.6857, 0.25, 0.1148], ["P", "2e", 0.7453, 0.25, 0.7626], ["O", "2e", 0.0236, 0.25, 0.4042], ["O", "2e", 0.1228, 0.25, 0.0904], ["O", "2e", 0.3475, 0.25, 0.3861], ["O", "2e", 0.494, 0.25, 0.0395], ["O", "2e", 0.6497, 0.25, 0.2584], ["O", "2e", 0.7973, 0.25, 0.6271], ["O", "2e", 0.9215, 0.25, 0.8662], ["O", "4f", 0.2097, 0.5527, 0.9097], ["O", "4f", 0.2467, 0.0594, 0.5745], ["O", "4f", 0.3686, 0.5613, 0.2119]], "relaxed_in": "r²SCAN+U (U = 2.5 eV on Fe)", "starting_structure": "a measured one from the Crystallography Open Database"}, "values": {"magnetic_order": "ferrimagnetic", "kind_of_order_is_decided_in_this_method": false, "net_moment_μB_per_formula_unit": 5.0, "magnetisation_T": 0.24, "site_moments_μB": {"Fe1": 4.02, "Fe2": -3.9, "Fe3": 3.94, "O1": 0.13, "O2": 0.05, "O3": -0.06, "O4": -0.04, "O5": 0.04, "O6": 0.08, "O7": 0.11, "O8": 0.06, "O9": 0.08, "O10": -0.06}, "list_of_orders": [{"order": "the ground state's order (spins opposed in none of the Fe1–Fe1 pairs at 3.19 Å, all of the Fe1–Fe2 pairs at 3.47 Å, all of the Fe2–Fe3 pairs at 3.82 Å, none of the Fe3–Fe3 pairs at 4.55 Å and all of the Fe2–Fe3 pairs at 5.15 Å)", "energy_meV_per_magnetic_atom": -67}, {"order": "spins opposed in none of the Fe1–Fe1 pairs at 3.19 Å, all of the Fe1–Fe2 pairs at 3.47 Å, all of the Fe2–Fe3 pairs at 3.82 Å, all of the Fe3–Fe3 pairs at 4.55 Å and all of the Fe2–Fe3 pairs at 5.15 Å", "energy_meV_per_magnetic_atom": -67}, {"order": "spins opposed in none of the Fe1–Fe1 pairs at 3.19 Å, all of the Fe1–Fe2 pairs at 3.47 Å, all of the Fe2–Fe3 pairs at 3.82 Å, all of the Fe3–Fe3 pairs at 4.55 Å and none of the Fe2–Fe3 pairs at 5.15 Å", "energy_meV_per_magnetic_atom": -66}, {"order": "spins opposed in all of the Fe1–Fe1 pairs at 3.19 Å, half of the Fe1–Fe2 pairs at 3.47 Å, all of the Fe2–Fe3 pairs at 3.82 Å, none of the Fe3–Fe3 pairs at 4.55 Å and all of the Fe2–Fe3 pairs at 5.15 Å", "energy_meV_per_magnetic_atom": -47}, {"order": "parallel spins", "energy_meV_per_magnetic_atom": 0}]}, "ground_state": {"method": "r²SCAN+U", "program": "dft", "energy_above_hull_meV_per_atom": 0}, "notes_on_the_results": {"notes": ["By their coarse meshes of k-points, the list's energies can be several meV off.", "The magnetic order is undecided, since the lowest states are too close to rank with confidence. One of them has opposed spins and no net moment, and the values are for another. Spins are parallel out to 3.19 Å, and opposed in all of the Fe1–Fe2 pairs at 3.44 Å and in all of the Fe2–Fe3 pairs at 3.83 Å.", "This is the lowest state found from 37 collinear starts. The list's distances and energies, per Fe, are from rougher runs with fewer k-points, on the structure relaxed from parallel spins. With the two compared states relaxed and with the full k-points, this state lies 70 meV per Fe below parallel spins. The list leaves out further states, from −66 up."]}}